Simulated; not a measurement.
{"series": "Binding of F⁻, to give M(III) with 1 × fluoride, at a net charge of +2", "what_changes": "the element M", "about": "These values are gathered from the members' own records, and the series may have further members that aren't given here. A pair of members is compared in the methods that have both. The methods disagree on it if two put it in opposite orders, each by more than any stated margin, and it's otherwise too close to tell if one is within that margin. Signs are counted likewise. A percentage is null where the mean size is within the margin. Agreement between methods doesn't show that they're right.", "quantities": [{"quantity": "log₁₀ K of binding, with 12 outer waters", "methods_and_checks": ["Single points in def2-TZVPD and SMD water, with any CCSD(T) in a local approximation (DLPNO) and near its basis limit, on B3LYP-D4's structures and vibrations of the lowest forms that a learned potential proposed, at 25 °C. Any CCSD(T) has ωB97M-V's outer waters. All methods share their arrangements, which scatter by about 6 kJ/mol a solute, so small differences between members may be chance. Against 553 binding constants that were measured, or follow from measured constants, ωB97M-V's values with 12 outer waters were 2.5 powers of ten off on average (50% of their mean size), with a mean error of +1.8. The other methods' average misses were: PBE0-D3(BJ) 3.3, r²SCAN-D4 2.9, CCSD(T) 2.5 (on 131). Between like-charged cases that differ only in the ion or the ligand, the 2741 changes were off by 67% of their measured mean size, and 92% of the 1754 of a power of ten or more had the right sign. Within one oxidation state, the 2708 changes were off by 67% of their measured mean size, and 92% of the 1736 of a power of ten or more had the right sign. The check of ωB97M-V, whose marks were 2 powers of ten, 50% and 85%, was missed."], "members": [{"member": "Al", "note": "[Al(H₂O)₆]³⁺ + F⁻ ⇌ [AlF(H₂O)₅]²⁺ + H₂O.", "ωB97M-V": 6.1, "PBE0-D3(BJ)": 5.8, "r²SCAN-D4": 5.9, "CCSD(T)": 8.0}, {"member": "Sc", "note": "[Sc(H₂O)₇]³⁺ + F⁻ ⇌ [ScF(H₂O)₅]²⁺ + 2 H₂O.", "ωB97M-V": 5.4, "PBE0-D3(BJ)": 7.9, "r²SCAN-D4": 5.7, "CCSD(T)": 7.4}, {"member": "Ti", "note": "[Ti(H₂O)₆]³⁺ + F⁻ ⇌ [TiF(H₂O)₅]²⁺ + H₂O.", "ωB97M-V": 9.5, "PBE0-D3(BJ)": 8.5, "r²SCAN-D4": 8.5}, {"member": "V", "note": "[V(H₂O)₆]³⁺ + F⁻ ⇌ [VF(H₂O)₅]²⁺ + H₂O.", "ωB97M-V": 4.2, "PBE0-D3(BJ)": 3.8, "r²SCAN-D4": 4.1}, {"member": "Cr", "note": "[Cr(H₂O)₆]³⁺ + F⁻ ⇌ [CrF(H₂O)₅]²⁺ + H₂O.", "ωB97M-V": 4.8, "PBE0-D3(BJ)": 4.2, "r²SCAN-D4": 4.4}, {"member": "Mn", "note": "[Mn(H₂O)₆]³⁺ + F⁻ ⇌ [MnF(H₂O)₅]²⁺ + H₂O.", "ωB97M-V": 6.5, "PBE0-D3(BJ)": 5.4, "r²SCAN-D4": 4.9}, {"member": "Fe", "note": "[Fe(H₂O)₆]³⁺ + F⁻ ⇌ [FeF(H₂O)₅]²⁺ + H₂O.", "ωB97M-V": 3.0, "PBE0-D3(BJ)": 3.1, "r²SCAN-D4": 3.2}, {"member": "Co", "note": "[Co(H₂O)₆]³⁺ + F⁻ ⇌ [CoF(H₂O)₅]²⁺ + H₂O.", "ωB97M-V": 4.8, "PBE0-D3(BJ)": 4.6, "r²SCAN-D4": 5.2, "CCSD(T)": 7.4}, {"member": "Ga", "note": "[Ga(H₂O)₆]³⁺ + F⁻ ⇌ [GaF(H₂O)₅]²⁺ + H₂O.", "ωB97M-V": 6.8, "PBE0-D3(BJ)": 6.6, "r²SCAN-D4": 6.7, "CCSD(T)": 9.0}, {"member": "Y", "note": "[Y(H₂O)₈]³⁺ + F⁻ ⇌ [YF(H₂O)₇]²⁺ + H₂O.", "ωB97M-V": 4.5, "PBE0-D3(BJ)": 4.3, "r²SCAN-D4": 4.6, "CCSD(T)": 6.5}, {"member": "Mo", "note": "[Mo(H₂O)₆]³⁺ + F⁻ ⇌ [MoF(H₂O)₅]²⁺ + H₂O.", "ωB97M-V": 4.7, "PBE0-D3(BJ)": 4.4, "r²SCAN-D4": 4.4}, {"member": "Ru", "note": "[Ru(H₂O)₆]³⁺ + F⁻ ⇌ [RuF(H₂O)₅]²⁺ + H₂O.", "ωB97M-V": 2.9, "PBE0-D3(BJ)": 1.9, "r²SCAN-D4": 2.1}, {"member": "In", "note": "[In(H₂O)₆]³⁺ + F⁻ ⇌ [InF(H₂O)₅]²⁺ + H₂O.", "ωB97M-V": 5.2, "PBE0-D3(BJ)": 4.9, "r²SCAN-D4": 5.2, "CCSD(T)": 7.2}, {"member": "La", "note": "[La(H₂O)₉]³⁺ + F⁻ ⇌ [LaF(H₂O)₈]²⁺ + H₂O.", "ωB97M-V": 2.8, "PBE0-D3(BJ)": 3.2, "r²SCAN-D4": 3.2}, {"member": "Ce", "note": "[Ce(H₂O)₈]³⁺ + F⁻ ⇌ [CeF(H₂O)₇]²⁺ + H₂O. Its record lists a doubt.", "ωB97M-V": 3.2, "PBE0-D3(BJ)": 3.0, "r²SCAN-D4": 3.8}, {"member": "Bi", "note": "[Bi(H₂O)₈]³⁺ + F⁻ ⇌ [BiF(H₂O)₇]²⁺ + H₂O.", "ωB97M-V": 4.4, "PBE0-D3(BJ)": 3.3, "r²SCAN-D4": 3.6, "CCSD(T)": 6.8}], "agreement": {"margin": 0.5, "all methods": {"on_each_member's_sign": {"agree": 16, "disagree": 0}, "on_each_pair's_order": {"agree": 80, "disagree": 3, "too_close_to_tell": 37}}, "PBE0-D3(BJ) against ωB97M-V": {"on_each_member's_sign": {"agree": 16, "disagree": 0}, "on_each_pair's_order": {"agree": 87, "disagree": 3, "too_close_to_tell": 30}, "mean_difference": -0.244, "mean_absolute_difference_as_percent_of_the_mean_size": 12.6, "mean_absolute_difference_in_changes_between_members_as_percent_of_their_mean_size": 42.3}, "r²SCAN-D4 against ωB97M-V": {"on_each_member's_sign": {"agree": 16, "disagree": 0}, "on_each_pair's_order": {"agree": 82, "disagree": 1, "too_close_to_tell": 37}, "mean_difference": -0.206, "mean_absolute_difference_as_percent_of_the_mean_size": 9.3, "mean_absolute_difference_in_changes_between_members_as_percent_of_their_mean_size": 35.4}, "CCSD(T) against ωB97M-V": {"on_each_member's_sign": {"agree": 7, "disagree": 0}, "on_each_pair's_order": {"agree": 14, "disagree": 0, "too_close_to_tell": 7}, "mean_difference": 2.16, "mean_absolute_difference_as_percent_of_the_mean_size": 40.6, "mean_absolute_difference_in_changes_between_members_as_percent_of_their_mean_size": 28.2}}}, {"quantity": "log₁₀ K of binding, with no outer waters", "methods_and_checks": ["Single points in def2-TZVPD and SMD water, with any CCSD(T) in a local approximation (DLPNO) and near its basis limit, on B3LYP-D4's structures and vibrations of the lowest forms that a learned potential proposed, at 25 °C. Each species' form was chosen by ωB97M-V, allowing for outer waters, and so needn't be its lowest without them, or in another method. Against 553 binding constants that were measured, or follow from measured constants, ωB97M-V's values with no outer waters were 9.3 powers of ten off on average (185% of their mean size), with a mean error of +9.3. The other methods' average misses were: PBE0-D3(BJ) 10.0, r²SCAN-D4 10.1, LC-ωPBE-D3(BJ) 10.4, CCSD(T) 9.1 (on 188). Between like-charged cases that differ only in the ion or the ligand, the 2741 changes were off by 121% of their measured mean size, and 93% of the 1754 of a power of ten or more had the right sign. Within one oxidation state, the 2708 changes were off by 120% of their measured mean size, and 93% of the 1736 of a power of ten or more had the right sign. The check of ωB97M-V, whose marks were 2 powers of ten, 50% and 85%, was missed."], "members": [{"member": "Al", "note": "[Al(H₂O)₆]³⁺ + F⁻ ⇌ [AlF(H₂O)₅]²⁺ + H₂O.", "ωB97M-V": 25.7, "PBE0-D3(BJ)": 25.7, "r²SCAN-D4": 26.7, "LC-ωPBE-D3(BJ)": 24.6, "CCSD(T)": 27.6}, {"member": "Sc", "note": "[Sc(H₂O)₇]³⁺ + F⁻ ⇌ [ScF(H₂O)₅]²⁺ + 2 H₂O.", "ωB97M-V": 25.5, "PBE0-D3(BJ)": 26.5, "r²SCAN-D4": 26.4, "LC-ωPBE-D3(BJ)": 26.1, "CCSD(T)": 27.5}, {"member": "Ti", "note": "[Ti(H₂O)₆]³⁺ + F⁻ ⇌ [TiF(H₂O)₅]²⁺ + H₂O.", "ωB97M-V": 28.0, "PBE0-D3(BJ)": 28.3, "r²SCAN-D4": 29.8, "LC-ωPBE-D3(BJ)": 27.3}, {"member": "V", "note": "[V(H₂O)₆]³⁺ + F⁻ ⇌ [VF(H₂O)₅]²⁺ + H₂O.", "ωB97M-V": 26.0, "PBE0-D3(BJ)": 26.1, "r²SCAN-D4": 28.1, "LC-ωPBE-D3(BJ)": 25.3}, {"member": "Cr", "note": "[Cr(H₂O)₆]³⁺ + F⁻ ⇌ [CrF(H₂O)₅]²⁺ + H₂O.", "ωB97M-V": 24.6, "PBE0-D3(BJ)": 24.6, "r²SCAN-D4": 26.2, "LC-ωPBE-D3(BJ)": 23.7}, {"member": "Mn", "note": "[Mn(H₂O)₆]³⁺ + F⁻ ⇌ [MnF(H₂O)₅]²⁺ + H₂O.", "ωB97M-V": 29.4, "PBE0-D3(BJ)": 29.4, "r²SCAN-D4": 31.2, "LC-ωPBE-D3(BJ)": 28.6}, {"member": "Fe", "note": "[Fe(H₂O)₆]³⁺ + F⁻ ⇌ [FeF(H₂O)₅]²⁺ + H₂O.", "ωB97M-V": 25.4, "PBE0-D3(BJ)": 25.4, "r²SCAN-D4": 27.1, "LC-ωPBE-D3(BJ)": 24.8}, {"member": "Co", "note": "[Co(H₂O)₆]³⁺ + F⁻ ⇌ [CoF(H₂O)₅]²⁺ + H₂O.", "ωB97M-V": 22.7, "PBE0-D3(BJ)": 22.7, "r²SCAN-D4": 24.1, "LC-ωPBE-D3(BJ)": 21.7, "CCSD(T)": 25.4}, {"member": "Ga", "note": "[Ga(H₂O)₆]³⁺ + F⁻ ⇌ [GaF(H₂O)₅]²⁺ + H₂O.", "ωB97M-V": 23.6, "PBE0-D3(BJ)": 23.5, "r²SCAN-D4": 24.7, "LC-ωPBE-D3(BJ)": 22.6, "CCSD(T)": 25.7}, {"member": "Y", "note": "[Y(H₂O)₈]³⁺ + F⁻ ⇌ [YF(H₂O)₇]²⁺ + H₂O.", "ωB97M-V": 18.3, "PBE0-D3(BJ)": 18.4, "r²SCAN-D4": 19.7, "LC-ωPBE-D3(BJ)": 17.4, "CCSD(T)": 20.3}, {"member": "Mo", "note": "[Mo(H₂O)₆]³⁺ + F⁻ ⇌ [MoF(H₂O)₅]²⁺ + H₂O.", "ωB97M-V": 22.0, "PBE0-D3(BJ)": 22.1, "r²SCAN-D4": 23.6, "LC-ωPBE-D3(BJ)": 21.0}, {"member": "Ru", "note": "[Ru(H₂O)₆]³⁺ + F⁻ ⇌ [RuF(H₂O)₅]²⁺ + H₂O.", "ωB97M-V": 21.7, "PBE0-D3(BJ)": 21.7, "r²SCAN-D4": 23.4, "LC-ωPBE-D3(BJ)": 20.8}, {"member": "In", "note": "[In(H₂O)₆]³⁺ + F⁻ ⇌ [InF(H₂O)₅]²⁺ + H₂O.", "ωB97M-V": 21.0, "PBE0-D3(BJ)": 21.0, "r²SCAN-D4": 22.3, "LC-ωPBE-D3(BJ)": 20.3, "CCSD(T)": 23.0}, {"member": "La", "note": "[La(H₂O)₉]³⁺ + F⁻ ⇌ [LaF(H₂O)₈]²⁺ + H₂O.", "ωB97M-V": 14.3, "PBE0-D3(BJ)": 14.6, "r²SCAN-D4": 15.9, "LC-ωPBE-D3(BJ)": 13.4}, {"member": "Ce", "note": "[Ce(H₂O)₈]³⁺ + F⁻ ⇌ [CeF(H₂O)₇]²⁺ + H₂O. Its record lists a doubt.", "ωB97M-V": 18.2, "PBE0-D3(BJ)": 18.5, "r²SCAN-D4": 20.3, "LC-ωPBE-D3(BJ)": 17.7}, {"member": "Bi", "note": "[Bi(H₂O)₈]³⁺ + F⁻ ⇌ [BiF(H₂O)₇]²⁺ + H₂O.", "ωB97M-V": 21.2, "PBE0-D3(BJ)": 20.9, "r²SCAN-D4": 22.0, "LC-ωPBE-D3(BJ)": 20.4, "CCSD(T)": 23.6}], "agreement": {"margin": 0.5, "all methods": {"on_each_member's_sign": {"agree": 16, "disagree": 0}, "on_each_pair's_order": {"agree": 105, "disagree": 2, "too_close_to_tell": 13}}, "PBE0-D3(BJ) against ωB97M-V": {"on_each_member's_sign": {"agree": 16, "disagree": 0}, "on_each_pair's_order": {"agree": 111, "disagree": 0, "too_close_to_tell": 9}, "mean_difference": 0.112, "mean_absolute_difference_as_percent_of_the_mean_size": 0.7, "mean_absolute_difference_in_changes_between_members_as_percent_of_their_mean_size": 6.0}, "r²SCAN-D4 against ωB97M-V": {"on_each_member's_sign": {"agree": 16, "disagree": 0}, "on_each_pair's_order": {"agree": 108, "disagree": 0, "too_close_to_tell": 12}, "mean_difference": 1.49, "mean_absolute_difference_as_percent_of_the_mean_size": 6.5, "mean_absolute_difference_in_changes_between_members_as_percent_of_their_mean_size": 10.2}, "LC-ωPBE-D3(BJ) against ωB97M-V": {"on_each_member's_sign": {"agree": 16, "disagree": 0}, "on_each_pair's_order": {"agree": 109, "disagree": 0, "too_close_to_tell": 11}, "mean_difference": -0.744, "mean_absolute_difference_as_percent_of_the_mean_size": 3.6, "mean_absolute_difference_in_changes_between_members_as_percent_of_their_mean_size": 7.8}, "CCSD(T) against ωB97M-V": {"on_each_member's_sign": {"agree": 7, "disagree": 0}, "on_each_pair's_order": {"agree": 18, "disagree": 0, "too_close_to_tell": 3}, "mean_difference": 2.16, "mean_absolute_difference_as_percent_of_the_mean_size": 9.6, "mean_absolute_difference_in_changes_between_members_as_percent_of_their_mean_size": 9.8}}}, {"quantity": "the product's shortest bond from the centre to that ligand, in Å", "methods_and_checks": ["B3LYP-D4 in C-PCM water, with no outer waters. Each species' form was chosen by ωB97M-V, allowing for outer waters, and so needn't be its lowest without them, or in another method."], "members": [{"member": "Al", "note": "In [AlF(H₂O)₅]²⁺.", "B3LYP-D4": 1.724}, {"member": "Sc", "note": "In [ScF(H₂O)₅]²⁺.", "B3LYP-D4": 1.888}, {"member": "Ti", "note": "In [TiF(H₂O)₅]²⁺.", "B3LYP-D4": 1.812}, {"member": "V", "note": "In [VF(H₂O)₅]²⁺.", "B3LYP-D4": 1.816}, {"member": "Cr", "note": "In [CrF(H₂O)₅]²⁺.", "B3LYP-D4": 1.823}, {"member": "Mn", "note": "In [MnF(H₂O)₅]²⁺.", "B3LYP-D4": 1.76}, {"member": "Fe", "note": "In [FeF(H₂O)₅]²⁺.", "B3LYP-D4": 1.821}, {"member": "Co", "note": "In [CoF(H₂O)₅]²⁺.", "B3LYP-D4": 1.807}, {"member": "Ga", "note": "In [GaF(H₂O)₅]²⁺.", "B3LYP-D4": 1.827}, {"member": "Y", "note": "In [YF(H₂O)₇]²⁺.", "B3LYP-D4": 2.106}, {"member": "Mo", "note": "In [MoF(H₂O)₅]²⁺.", "B3LYP-D4": 1.97}, {"member": "Ru", "note": "In [RuF(H₂O)₅]²⁺.", "B3LYP-D4": 1.927}, {"member": "In", "note": "In [InF(H₂O)₅]²⁺.", "B3LYP-D4": 2.023}, {"member": "La", "note": "In [LaF(H₂O)₈]²⁺.", "B3LYP-D4": 2.382}, {"member": "Ce", "note": "In [CeF(H₂O)₇]²⁺.", "B3LYP-D4": 2.187}, {"member": "Bi", "note": "In [BiF(H₂O)₇]²⁺.", "B3LYP-D4": 2.156}]}]}